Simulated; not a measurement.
{"formula": "C13H19NO", "space_group": "Cc", "property": "refractive index and optical absorption", "method": {"name": "r²SCAN+rVV10 by independent particles, moved to HSE06's gap, without excitons, local fields, phonons or spin–orbit coupling", "program": "dft", "known_error": "In our tests on three crystals of molecules or rare-gas atoms the refractive index was 6 to 9% too high, partly because their relaxed cells are denser than the measured ones."}, "notes": ["The onsets rest on HSE06's gap, which is too narrow in such crystals, and leave out excitons, which lower a real edge and so take back much of that error, or reverse it. In our two tests, that gap lay 0.3 and 0.4 eV above the measured edge of absorption.", "The remaining notes are on the crystal's structure and ground state.", "In a crystal of molecules, the gap in r²SCAN+rVV10 was typically 35 to 45% narrower than by G₀W₀ in our tests."], "structure": {"cell": {"a": 11.945, "b": 10.912, "c": 8.433, "beta": 94.37}, "sites": [["C", "4a", 0, 0.0484, 0], ["C", "4a", 0.0192, 0.2713, 0.0731], ["C", "4a", 0.0624, 0.1437, 0.1069], ["C", "4a", 0.0872, 0.3645, 0.0449], ["C", "4a", 0.1663, 0.299, 0.6379], ["C", "4a", 0.202, 0.3018, 0.4689], ["C", "4a", 0.2206, 0.1902, 0.7258], ["C", "4a", 0.331, 0.3104, 0.4648], ["C", "4a", 0.3492, 0.1967, 0.7376], ["C", "4a", 0.3551, 0.2864, 0.3001], ["C", "4a", 0.3737, 0.4402, 0.509], ["C", "4a", 0.3934, 0.2096, 0.5698], ["C", "4a", 0.397, 0.0807, 0.817], ["H", "4a", 0.0208, 0.0606, 0.8765], ["H", "4a", 0.0265, 0.0442, 0.5352], ["H", "4a", 0.0487, 0.1212, 0.2303], ["H", "4a", 0.0545, 0.4559, 0.0211], ["H", "4a", 0.0748, 0.2924, 0.635], ["H", "4a", 0.1528, 0.1408, 0.0942], ["H", "4a", 0.1774, 0.3522, 0.047], ["H", "4a", 0.1647, 0.3787, 0.4007], ["H", "4a", 0.1723, 0.2181, 0.4075], ["H", "4a", 0.19, 0.3838, 0.7013], ["H", "4a", 0.1938, 0.1845, 0.8466], ["H", "4a", 0.194, 0.105, 0.6649], ["H", "4a", 0.3297, 0.5064, 0.4296], ["H", "4a", 0.352, 0.4589, 0.63], ["H", "4a", 0.3778, 0.2824, 0.9416], ["H", "4a", 0.368, 0.0746, 0.9367], ["H", "4a", 0.3697, -0.0016, 0.7509], ["H", "4a", 0.3738, 0.1217, 0.5118], ["H", "4a", 0.4884, 0.0832, 0.8264], ["O", "4a", 0.386, 0.3008, 0.83], ["N", "4a", 0.3699, 0.267, 0.1687]], "relaxed_in": "r²SCAN+rVV10", "starting_structure": "a measured one from the Crystallography Open Database"}, "values": {"refractive_index_at_long_wavelengths": 1.64, "electronic_permittivity": 2.69, "refractive_index_at_589_nm": 1.66, "refractive_index_at_589_nm_by_polarisation": {"at 29° from a": 1.63, "along b": 1.66, "at 25° from c": 1.69}, "birefringence_at_long_wavelengths": 0.058, "birefringence_at_589_nm": 0.062, "abbe_number": 51, "onset_of_direct_absorption_at_1_per_μm_eV": 5.74, "onset_above_band_gap_eV": 0.02, "onset_of_direct_absorption_at_10_per_μm_eV": 5.95, "direct_absorption_at_589_nm_per_μm": 0, "efficiency_of_an_ideal_solar_cell_0.5_μm_thick_by_direct_absorption_percent": 0.0}, "ground_state": {"method": "r²SCAN+rVV10", "program": "dft", "energy_above_hull_meV_per_atom": 133, "magnetic_order": "none"}, "notes_on_the_results": {"notes": ["Every transition is moved up by 0.97 eV, which makes the least direct gap 5.73 eV, as in HSE06. That is also its band gap.", "The transition across r²SCAN+rVV10's least direct gap, at Γ, is weak: its Kane energy 2|p|²/m is 0.73 eV, as a mean over polarisations. The first transition at that point whose mean Kane energy is 1 eV or more lies 2.23 eV higher.", "Some polarisation reaches 1 per μm at 5.73 eV, and at 6.19 eV all of them do, a spread of 0.46 eV. The first polarisation lies at 15° from a and the last nearly perpendicular to the ab plane, 85° apart.", "Up to 13 eV, the mean ε₂, smoothed by 0.1 eV, has peaks of 1.7 at 6.2 eV, 0.75 at 6.9 eV, 1.7 at 8.3 eV and 2.8 at 9.2 eV.", "The remaining notes are on the crystal's structure and ground state.", "Its volume ends 7% smaller than in the measured structure from which it began. The calculation leaves out thermal and zero-point expansion."]}, "run_times": {"this_property": ["HSE06 single point with band energies (68 atoms, 12 k-points, bands at 3 k-points): 37 s on 16 vCPUs (AMD EPYC).", "r²SCAN+rVV10 single point with independent-particle optics (68 atoms, 32 k-points, 228 bands, k·p interpolation between the k-points): 43 s on 16 vCPUs (AMD EPYC).", "r²SCAN+rVV10 single point with independent-particle optics (68 atoms, 32 k-points, 1 k-point for the optics, 103 empty bands): 30 s on 16 vCPUs (AMD EPYC).", "Together these used 29 vCPU-minutes."]}}